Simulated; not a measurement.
{"formula": "Zr5Pb3", "space_group": "P6_3/mcm", "property": "relaxed structure and ground state", "method": {"name": "PBE", "program": "VASP 6.6.1", "in_general": "The crystal is relaxed with density functional theory in VASP, a plane-wave PAW code, using PBE, a GGA functional, with spin. DFT starts from a learned potential's guess (PET-MAD or PET-OMat) where that lies near the starting structure, and from the starting structure too where the guess goes far. A few collinear magnetic orders are tried wherever a moment survives, and the relaxation keeps the starting symmetry unless such an order lowers it. All this is at 0 K, for perfectly ordered crystals, without zero-point energy, spin–orbit coupling, a Hubbard U or long-range dispersion forces. VASP gives the energies, forces and stresses, and our own optimiser moves the atoms and the cell, with the stress corrected for the finite cutoff."}, "values": {"volume_Å3_per_atom": 23.85, "density_g_per_cm3": 9.38, "formation_energy_eV_per_atom": -0.254, "band_gap_eV": 0.0, "magnetic_order": "none"}, "structure": {"cell": {"a": 8.657, "c": 5.878}, "sites": [["Zr", "4d", "1/3", "2/3", 0], ["Zr", "6g", 0.2461, 0, 0.25], ["Pb", "6g", 0.6091, 0, 0.25]], "relaxed_in": "PBE", "starting_structure": "a measured one from the Crystallography Open Database", "before_relaxation": {"space_group": "P6_3/mcm", "cell": {"a": 8.529, "c": 5.852}, "sites": [["Zr", "4d", "1/3", "2/3", 0], ["Zr", "6g", 0.25, 0, 0.25], ["Pb", "6g", 0.61, 0, 0.25]]}}, "measured": ["Measured at an unlisted temperature: a = 8.529 Å and c = 5.852 Å (Monatshefte für Chemie 84, 169, 1953; COD 1522609). The relaxed volume is 3.5% larger. In the measured cell, the relaxed fractional coordinates put every atom within 0.04 Å of its measured place."], "notes_on_the_results": {"notes": ["Relaxed Zr₅Pb₃: space group P6_3/mcm, 16 atoms in the primitive cell, 23.85 Å³ per atom, 9.38 g/cm³", "Neighbours: Zr1 has 8 Zr (2 at 2.94 and 6 at 3.64 Å) and 6 Pb at 3.05 Å. Zr2 has 5 Pb (2 at 2.96, 1 at 3.14 and 2 at 3.20 Å) and 10 Zr (4 at 3.63, 4 at 3.64 and 2 at 3.69 Å). Pb has 9 Zr at 2.96 to 3.20 Å and 2 Pb at 3.49 Å.", "Formation energy: −0.254 eV per atom, from hcp Zr (space group P6_3/mmc) and fcc Pb (space group Fm-3m).", "Magnetism: no moments. No lower state came from starting with parallel spins. The first, coarse run had moments, which died in the relaxation.", "Band gap (PBE): none, so it is a metal. The density of states at the Fermi level, averaged over about 0.1 eV, is 0.66 per eV per atom."]}, "run_times": {"this_calculation": ["VASP, PBE single point, 4 runs (16 atoms): from 82 s (96 k-points, light settings) to 2.9 min (175 k-points) on 32 vCPUs (AMD EPYC), summing to 7.5 min.", "The learned potential PET-OMat, finite-difference Hessian to precondition DFT's relaxation, 3 runs (16 atoms): 9 to 10 s each on 4 vCPUs (AMD EPYC), summing to 29 s.", "VASP, PBE relaxation, 3 runs (16 atoms, 2 steps): from 3.3 min to 4.5 min (both of those: 80 k-points, spin-polarised) on 32 vCPUs (AMD EPYC), summing to 12 min.", "VASP, PBE single point with band energies (16 atoms, 175 k-points, bands at 47 k-points): 5.7 min on 32 vCPUs (AMD EPYC).", "Together these used 13 vCPU-hours."]}}